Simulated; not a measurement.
{"formula": "ZnTi(BO3)2", "space_group": "P2_1/c", "property": "point defect", "of": {"defect": "Nb on Ti's site"}, "method": {"name": "r²SCAN supercell at one k-point, searched from several starting structures in PBEsol, relaxed in VASP, given its energies by single points in our DFT code, corrected for its size, and set against HSE06's band edges", "program": "VASP 6.6.1 for the supercells' structures, with our DFT code for their energies, our DFT code for the band edges and the permittivity, and pydefect 0.10.1 for the correction", "known_error": "Twenty donors' levels were 0.15 eV from measured ones on average, but the seven deeper than 0.1 eV were 0.4 off and the worst 1.4; formation energies were 0.5 eV off for Schottky and Frenkel pairs, nearly all in halides, and a like calculation of neutral oxygen vacancies was 0.8 eV off. All those tests but the oxygen vacancies' had VASP's energies for the supercells, and not our DFT code's. The cells weren't relaxed again in our DFT code, which would usually change the energies only slightly. A capture's relaxation and emission peak are more sensitive to that."}, "notes": ["Charges from +1 to −1 were calculated, in a supercell of 120 atoms whose images lie 10.5 Å apart. There, at one mean-value k-point, away from Γ, VASP relaxed ten defect structures with PBEsol, and then, with r²SCAN, the best at each charge that the defect held. A relaxation stops, often at its first step in the second functional, once it is predicted to gain under 4 meV more in the first or 8 meV in the second, and that gain is counted. One that runs out of steps may have up to 50 meV left. The size correction (after Kumagai and Oba) uses a static permittivity of 17 to 26 by axis.", "The remaining notes are on the crystal's structure and ground state.", "In a wide-gap oxide of Ti, V, Nb, Ta, Mo or W, the gap in r²SCAN is typically 0 to 15% below the measured edge of absorption, by our tests."], "caution": "Some of these results are doubtful; see the notes after them.", "values": {"host_band_gap_eV": 4.38, "stable_charges": [1, 0], "further_charges_may_be_stable": true, "transition_levels": [{"charges": "+1/0", "above_valence_band_eV": 3.51, "below_conduction_band_eV": 0.87}], "formation_energy_with_fermi_level_at_valence_band_top_eV": {"+1": -3.04, "0": 0.47, "-1": 5.82}, "formation_energy_with_fermi_level_in_mid_gap_eV": -0.85, "growth_for_these_energies": {"favours_the_defect": "most", "chemical_potentials_from_elements_at_0_K_eV": {"Nb": -1.27, "Ti": -2.68}, "in_equilibrium_with": ["the phases into which the crystal would decompose, in its place", "solid TiO₂ from the Materials Project", "solid Ti₁₅NbO₃₂ from the Materials Project"]}, "unpaired_electrons": {"+1": 0, "0": 1}, "capture_of_a_carrier": {"charge_before": 0, "captures": "hole", "zero_phonon_line_eV": 3.51, "relaxation_energy_eV": null, "mean_phonon_energy_meV": null, "huang_rhys_factor": null, "classical_barrier_to_nonradiative_capture_eV": null, "emission_peak_if_radiative_eV": null, "emission_width_at_300_K_eV": null}}, "structure": {"cell": {"a": 4.433, "b": 5.65, "c": 8.614, "beta": 119.54}, "sites": [["Zn", "2a", 0, 0, 0], ["Ti", "2d", 0.5, 0, 0.5], ["B", "4e", 0.2483, 0.1294, 0.7472], ["O", "4e", 0.0642, 0.6735, 0.904], ["O", "4e", 0.2742, 0.1959, 0.9081], ["O", "4e", 0.4766, 0.5385, 0.7628]], "relaxed_in": "r²SCAN", "starting_structure": "a calculated one from the Open Quantum Materials Database"}, "ground_state": {"method": "r²SCAN", "program": "our DFT code", "energy_above_hull_meV_per_atom": 72, "magnetic_order": "none"}, "notes_on_the_results": {"notes": ["Aligned by the mean electrostatic potential, HSE06's valence-band top lies 0.83 eV below r²SCAN's, and its conduction-band bottom 0.56 eV above r²SCAN's, whose gap is 2.99 eV with the supercell's settings. Unless it is said below, a deep level stays put while those edges move, so its depth changes by that edge's shift.", "The formation energies and levels are from single points in our DFT code with r²SCAN, at the same k-point, on the structures that VASP relaxed: the perfect cell's and the defect's at charges of +1, 0 and −1. The elements' energies are our DFT code's too, as the chemical potentials are. The structures, the spins, the orbitals that decide which states count and the relaxation that follows a capture are VASP's. So are r²SCAN's own gap and band edges above, and the energy by which the perfect crystal traps a carrier, which therefore compares only roughly with the energies here.", "At a charge of +1, it has 6 O at 1.98 to 2.03 Å, where Ti had 6 O at 1.95 to 2.01 Å. At a charge of 0, with one unpaired electron and 88% of the atoms' spin on one Nb, it has 6 O at 2.01 to 2.12 Å, where Ti had 6 O at 1.95 to 2.01 Å.", "These energies put the crystal 72 meV per atom above its competing phases of other formulas, so it is taken as level with them, which narrows the chemical potentials' range or fixes them.", "At a charge of 0 the defect can capture a hole from the valence-band top, which frees 3.51 eV. The energy that the atoms then give to phonons is too sensitive to the small forces that were left on the initial structure, so it isn't given, and nor is what follows from it. Any error in HSE06's gap passes into these energies. Transitions within Nb's own d or f shells weren't calculated. The hole is taken from its band's edge, though by this method it first traps itself in this crystal, by 0.75 eV, which would lower the zero-phonon line by as much.", "Where Nb has a partly filled d or f shell, its levels are less sure, since r²SCAN misplaces such a shell. At a charge of −1 the extra electrons spread widely from each of the search's usual starting structures that settled in PBEsol, whose conduction band lies too low. So four distorted starting structures were relaxed again at a k-point where that band lies 0.05 eV higher. None gave a settled structure with those electrons localised in the gap. A DX centre isn't ruled out.", "O₂ is taken as no richer than at 1000 K and 1 bar, and all else is at 0 K. With the Fermi level less than 3.04 eV above the valence-band top its energy is below zero, so it would form until it had pushed the Fermi level back. No growth is in equilibrium with so unstable a crystal. Its own atoms' chemical potentials are on average 0.07 eV higher than those that are used, and one element's may be many times that, which would shift the formation energies, but not the levels.", "At a charge of −1, where it isn't stable, the last carriers may be the band's own, which only so small a cell holds near the defect. Only the nearest neighbours are listed, so longer bonds may be left out. In such a compound of Ti, HSE06's gap may be too wide as well as too narrow, and the levels' depths err with it. The edges' error also passes into the formation energies of charged states, and of those with a shallow or localised carrier."]}, "run_times": {"this_property": ["Our DFT code, r²SCAN single point (20 atoms, 48 k-points): 5 s on 4 vCPUs (AMD EPYC).", "Our DFT code, HSE06 single point with band energies (20 atoms, 36 k-points, bands at 5 k-points): 2.6 min on 16 vCPUs (Intel Xeon).", "Our DFT code, r²SCAN single point with band energies (20 atoms, 96 k-points, bands at 4 k-points): 15 s on 4 vCPUs (Intel Xeon).", "Our DFT code, r²SCAN DFPT Γ-point phonons, permittivity and Born charges with their ground state (20 atoms, 48 k-points, further k-points of its own for the field's response): 46 s on 16 vCPUs (Intel Xeon).", "pydefect, finite-size charge corrections, 12 runs: 2 to 3 s each on 4 vCPUs (AMD EPYC), summing to 28 s.", "Our DFT code, r²SCAN single point, 4 runs (120 atoms, 1 k-point): from 69 s (charged cell) to 97 s on 4 vCPUs (Intel Xeon), summing to 5.7 min.", "Its runs, timed or not, include those on the perfect crystal, and any on an element, but not those behind its hull of competing phases."]}}